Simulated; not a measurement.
{"formula": "V3O5", "space_group": "P-1", "property": "band gap", "method": {"name": "HSE06, without phonons or spin–orbit coupling", "program": "dft", "known_error": "In our tests on seven magnetic oxides of Ti or V, HSE06's gap was 0.9 to 2.2 eV wider than the measured one."}, "notes": ["The least direct gap is taken within one spin.", "HSE06's band edges were sought on its k-mesh, at points where the ground state's bands lie at or near their edges, and where its own levels pointed to a narrower gap. So a place that symmetry doesn't fix is usually taken from those bands, and is only rough.", "HSE06 can hold up moments and open a false gap in a compound that is really a metal, as many with one d electron or a mixed valence are.", "Coordinates of k are in the reciprocal axes of the conventional cell.", "The remaining notes are on the crystal's structure and ground state.", "r²SCAN+U can choose the wrong magnetic order, or give one to a crystal that really has none.", "With a U, an order of the d orbitals can distort a crystal far more than it really does."], "values": {"band_gap_eV": 1.78, "gap_type": "indirect", "valence_top_at": "near k = (−0.32, 0.12, 0.49)", "conduction_bottom_at": "near k = (0, 0.4, −0.4)", "least_direct_gap_eV": 1.88, "sizes_of_the_largest_moments_within_atomic_spheres_μB": {"V": 1.54}}, "measured": ["Measured on V3O5 (P2/c): optical gap 0.62 eV (298 K).", "Measured on V3O5 (semiconducting low-temperature phase, P2/c): optical gap 0.62 eV (single crystal, 296 K, direct-transition plot, approximate, reflectance).", "Measured on V3O5 (P2/c): ordered moment 0.67 μB (for V, 1.5 K, neutron powder diffraction).", "Measured on V3O5 (P2/c): ordered moment 1.05 μB (for V, 1.5 K, neutron powder diffraction)."], "structure": {"cell": {"a": 5.085, "b": 5.62, "c": 6.948, "alpha": 108.93, "beta": 90.8, "gamma": 116.69}, "sites": [["V", "1a", 0, 0, 0], ["V", "1b", 0, 0, 0.5], ["V", "2i", 0.3617, 0.7329, 0.2758], ["V", "2i", 0.3722, 0.7381, 0.7768], ["O", "2i", 0.0502, 0.3956, 0.1647], ["O", "2i", 0.1926, 0.9921, 0.2485], ["O", "2i", 0.2673, 0.8333, 0.5515], ["O", "2i", 0.3471, 0.3728, 0.6613], ["O", "2i", 0.4167, 0.1531, 0.9389]], "relaxed_in": "r²SCAN+U (U = 1 eV on V)", "starting_structure": "a calculated one from the Materials Project"}, "ground_state": {"method": "r²SCAN+U", "program": "dft", "energy_above_hull_meV_per_atom": 0, "band_gap_eV": 0.51, "magnetic_order": "ferromagnetic"}, "notes_on_the_results": {"notes": ["Both edges belong to the majority spin.", "The remaining notes are on the crystal's structure and ground state.", "The crystal's relaxation began in space group C2/c with 16 atoms in the primitive cell, and didn't keep that symmetry."]}, "run_times": {"this_property": ["HSE06 single point with band energies (16 atoms, 48 k-points, bands at 7 k-points, spin-polarised): 9.3 min on 16 vCPUs (Intel Xeon)."]}}